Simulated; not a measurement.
{"formula": "Ca2AlGeAs", "space_group": "P2_1/m", "property": "band gap", "method": {"name": "HSE06, without phonons or spin–orbit coupling, but for the values that name the coupling", "program": "dft", "known_error": "In our tests on 27 semiconductors to which it gave under 1 eV, HSE06 missed the measured gap by 0.2 eV on average."}, "notes": ["The change that spin–orbit coupling makes to the gap is from HSE06 made self-consistent with it."], "values": {"band_gap_eV": 0.32, "gap_type": "direct", "valence_top_at": "Γ", "conduction_bottom_at": "Γ", "least_direct_gap_eV": 0.32, "band_gap_with_spin_orbit_eV": 0.3, "least_direct_gap_with_spin_orbit_eV": 0.3}, "structure": {"cell": {"a": 6.608, "b": 4.267, "c": 8.733, "beta": 93.57}, "sites": [["Ca", "2e", 0.1469, 0.25, 0.352], ["Ca", "2e", 0.2471, 0.25, 0.9099], ["Al", "2e", 0.5165, 0.25, 0.6288], ["Ge", "2e", 0.7021, 0.25, 0.3779], ["As", "2e", 0.761, 0.25, 0.8629]], "relaxed_in": "r²SCAN", "starting_structure": "a calculated one from the Alexandria database"}, "ground_state": {"method": "r²SCAN", "program": "dft", "energy_above_hull_meV_per_atom": 32, "band_gap_eV": 0.17, "magnetic_order": "none"}, "run_times": {"this_property": ["HSE06 single point with band energies, 7 runs (10 atoms): from 14 s (30 k-points, bands at 2 k-points) to 27 s (72 k-points, bands at 2 k-points) on 16 vCPUs (AMD EPYC), summing to 2.5 min.", "r²SCAN+SOC single point with band energies (10 atoms, 48 k-points, with a search for the band edges over many further k-points): 11 s on 16 vCPUs (AMD EPYC).", "HSE06+SOC single point (10 atoms, 30 k-points): 79 s on 16 vCPUs (AMD EPYC).", "HSE06+SOC single point with band energies, 2 runs (10 atoms, 30 k-points, bands at 7 k-points): 1.9 to 2.2 min each on 16 vCPUs (AMD EPYC).", "Together these used 2.2 vCPU-hours."]}}